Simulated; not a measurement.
{"formula": "K2TcOCl5", "space_group": "Pnma", "property": "spin–orbit splittings at the band edges", "method": {"name": "r²SCAN with spin–orbit coupling", "program": "dft", "known_error": "In our tests on 11 semiconductors with no atom heavier than tellurium, r²SCAN's split-off energies were typically 5% under the measured ones (in Carrier and Wei, arXiv:cond-mat/0403409), while its gaps are usually too narrow, and its spin splittings have had only one test against measurement (Sakano et al., arXiv:1205.3005)."}, "notes": ["The bands, and so the gap, were made self-consistent with spin–orbit coupling, with no atom moved.", "The crystal has an inversion, which with time reversal keeps every level twofold, so no band's spins are split."], "caution": "The crystal's structure or ground state is in some doubt; see the notes after the results.", "structure": {"cell": {"a": 12.925, "b": 9.872, "c": 6.673}, "sites": [["K", "8d", 0.1434, 0.0007, 0.166], ["Tc", "4c", 0.408, 0.25, 0.1629], ["O", "4c", 0.0062, 0.25, 0.4913], ["Cl", "4c", 0.2501, 0.25, 0.3958], ["Cl", "4c", 0.2764, 0.25, 0.9148], ["Cl", "4c", 0.5, 0.25, 0.4717], ["Cl", "8d", 0.1058, 0.5099, 0.6841]], "relaxed_in": "r²SCAN+rVV10", "starting_structure": "a calculated one from the Materials Project"}, "values": {"r²SCAN_gap_without_the_coupling_eV": 0.87, "r²SCAN_gap_with_the_coupling_eV": 0.87, "valence_top_at": "Γ", "conduction_bottom_at": "Γ", "valence_spin_splitting_meV": 0, "valence_spin_splitting_coefficient_α_eV_Å": 0, "conduction_spin_splitting_meV": 0, "conduction_spin_splitting_coefficient_α_eV_Å": 0}, "ground_state": {"method": "r²SCAN+rVV10", "program": "dft", "energy_above_hull_meV_per_atom": 50, "magnetic_order": "none"}, "notes_on_the_results": {"notes": ["Without the coupling, neither edge is a threefold level that lies clear of the other bands, so no split-off energy is given.", "The remaining notes are on the crystal's structure and ground state.", "At its size, the gap in r²SCAN+rVV10 is typically 20 to 40% too narrow, by our tests, and can be under half the real one."]}, "run_times": {"this_property": ["r²SCAN single point (36 atoms, 12 k-points): 20 s on 4 vCPUs (AMD EPYC).", "r²SCAN single point (36 atoms, 48 k-points): 11 s on 16 vCPUs (AMD EPYC).", "r²SCAN single point with band energies, 2 runs (36 atoms, 36 k-points): 15 s (bands at 4 k-points) and 33 s (bands at 54 k-points) on 16 vCPUs (AMD EPYC).", "r²SCAN+SOC single point with band energies (36 atoms, 24 k-points, with a search for the band edges over many further k-points): 34 s on 16 vCPUs (AMD EPYC).", "Together these used 26 vCPU-minutes."]}}